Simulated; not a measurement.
{"material": "amorphous SiO₂/largely crystalline HfO₂ with an oxide layer of 50% Al and 50% Sn", "family": "dipole layers between amorphous silica and largely crystalline hafnia", "design": {"dopant": "Al", "codopant": "Sn", "share": 50}, "added_cations_1e14_per_cm2": {"Al": 3.63, "Sn": 3.63}, "method": "Learned potentials made this structure. NEP89 quenched the two films, and PET-MAD relaxed them, and then, with every mass set to 25 u, melted the middle of the stack at 5000 K, held it at 3200 K for 4.5 ps, cooled it to 1400 K in 9 ps and then to 100 K, and relaxed it. r²SCAN at 500 eV (PAW, Γ point, dipole correction) then relaxed it for up to 12 steps, towards 0.12 eV/Å. Atoms tagged 0 stayed where the potentials put them, and those tagged 2 moved as one body. The undoped stacks' and crystalline oxides' values were calculated beforehand in the DFT code, with the same PAW files. A threshold shift is the vacuum step of a blank, which is the same stack with a layer of HfO₂, less this stack's.", "check_against_measurements": "This method missed its check: for six elements, differences between mean shifts were 0.32 V off, where 0.25 was allowed and predicting no change gives 0.44. That supports a large change's direction, and not its size. The other quantities are unchecked. Measured with Al alone, in other stacks: +40 mV for each 10¹⁴/cm² (Suarez-Segovia et al., IEEE Electron Device Letters), and +0.12 V for 0.56 nm of its oxide (Zheng et al., IEEE Transactions on Electron Devices, 2022). No measured shift was compared for Sn.", "limits": "There is no silicon channel, gate metal or fixed charge, and the layer was put at the interface by hand. The potentials have no explicit long-range electrostatics. PET-MAD's energies favour large dipoles more than r²SCAN's do, so it probably exaggerates differences between layers. The slab's free faces can set its gap. The melt's height is fixed by an assumed volume for each oxide, which the added thickness mostly repeats.", "note": "This is one small glass. Its step scatters from glass to glass by 0.6 to 1.2 V, depending on the layer, so only the mean of many is a prediction. A state's shares are as the DFT code divides it among the atoms, and another division would give other shares.", "zero_of_the_shifts": "The blank only adds HfO₂ to HfO₂, which should shift nothing, yet its vacuum step lies 0.26 ± 0.05 V from that of the stack with no layer, for an unknown cause. So the zero of these shifts is unsure by about that much, and those from the blank were mostly more negative than the measured ones.", "threshold_shift_of_all_cells_V": {"mean": 0.034, "standard_error": 0.079, "cells": 118, "mean_from_the_stack_with_no_layer": 0.298}, "left_out_of_the_mean_because": "the gap was under 0.2 eV", "r2SCAN": {"vacuum_step_hafnia_less_silica_eV": -2.697, "slab_gap_eV": 0.118, "highest_filled_state_shares": {"O": 0.93, "Si": 0.02, "Hf": 0.0, "Sn": 0.03, "Al": 0.02}, "lowest_empty_state_shares": {"O": 0.58, "Si": 0.01, "Hf": 0.02, "Sn": 0.38, "Al": 0.01}, "threshold_shift_V": 1.421, "largest_force_left_eV_per_angstrom": 0.77, "dopants": {"Al": {"effective_coordination_number": 4.07, "oxygen_bond_angstrom": 1.795, "share_of_its_oxygens_on_Si": 0.5, "share_of_its_oxygens_on_Hf": 0.43}, "Sn": {"effective_coordination_number": 4.62, "oxygen_bond_angstrom": 2.033, "share_of_its_oxygens_on_Si": 0.16, "share_of_its_oxygens_on_Hf": 0.79}}, "Si_O_Si_bridges": 40, "oxygens_on_one_Si": 16, "O_O_bonds": 0}, "structure_from_the_learned_potentials": {"cell_angstrom": [10.5, 10.5, 29.0], "elements": "O O O O O O Si O Si Si Si O O O O O Si Si Si O O O O O O Si Si Si O O O Si O O O O Si O O O O Si O O O O Si Si O O Si Si O O Si O O O O O Si Si Si Si O O O Si O O O Si O O Hf O O Hf Hf Hf O O O Hf O O O O Hf O O O Hf O O Hf O O O O Hf O Hf O O Hf O O O O O O Hf Hf Hf O Hf Hf O O O Hf Hf O Hf O O O Hf O Hf O O O O O O O O Hf Hf O O Hf Sn Al O O O O O Al O O O O O O Sn O Al O O Al Sn Sn", "tags": "0100011001001011101011011001110111101000011011110111000011000001101010102222111211211221221221212221112212222111221111111222111212112121212222111111111111111111111111", "positions_angstrom": [[2.609, 7.785, 8.248], [7.213, 4.978, 12.146], [5.663, 5.964, 8.465], [4.306, 8.141, 6.3], [8.296, 1.01, 6.136], [6.398, 7.587, 11.667], [9.043, 2.323, 10.961], [8.242, 5.737, 7.46], [5.286, 4.387, 8.399], [10.388, 3.903, 13.23], [10.488, 8.053, 6.414], [6.395, 3.799, 7.389], [7.877, 9.594, 12.618], [2.153, 3.563, 5.68], [5.41, 3.782, 9.888], [1.043, 9.564, 9.681], [1.533, 5.52, 10.982], [8.825, 5.439, 5.974], [1.232, 8.022, 9.134], [3.838, 4.085, 7.737], [5.033, 1.246, 10.15], [2.842, 5.989, 11.741], [0.274, 1.742, 5.97], [7.481, 2.278, 10.612], [9.576, 1.402, 16.819], [6.728, 1.001, 6.467], [0.624, 3.317, 6.214], [6.935, 6.967, 18.629], [7.749, 6.533, 9.775], [9.758, 0.856, 10.748], [6.477, 1.127, 8.095], [5.805, 0.171, 9.247], [0.637, 4.745, 12.087], [6.769, 9.792, 10.209], [8.199, 2.951, 14.958], [6.797, 8.0, 7.484], [0.801, 3.267, 9.287], [1.538, 8.068, 5.896], [9.853, 0.628, 8.164], [2.889, 5.972, 6.225], [6.051, 10.086, 6.043], [3.057, 6.179, 13.332], [1.339, 1.729, 9.421], [4.785, 4.361, 5.32], [9.596, 8.238, 14.337], [1.814, 4.364, 9.887], [8.59, 9.494, 14.101], [0.262, 0.489, 9.522], [9.567, 6.902, 5.676], [9.828, 3.343, 9.962], [6.577, 9.192, 11.746], [7.532, 6.412, 11.41], [9.976, 4.324, 5.644], [4.895, 9.647, 8.364], [7.15, 6.618, 8.277], [6.222, 2.207, 5.483], [2.479, 7.585, 13.891], [1.014, 6.886, 10.255], [7.487, 4.775, 5.211], [0.604, 3.731, 7.768], [3.409, 4.463, 6.203], [5.507, 8.925, 7.046], [6.265, 3.812, 5.769], [5.869, 2.512, 10.798], [7.35, 9.128, 15.115], [0.049, 7.833, 8.066], [5.519, 2.458, 12.352], [2.859, 7.511, 6.664], [8.887, 6.926, 12.087], [9.984, 9.557, 6.065], [5.217, 9.838, 12.369], [9.77, 0.587, 6.557], [8.87, 3.723, 21.775], [1.877, 8.974, 21.782], [7.121, 10.387, 22.26], [3.621, 1.328, 23.789], [2.168, 5.62, 17.99], [5.327, 9.212, 19.561], [3.586, 1.404, 18.045], [5.372, 2.474, 23.363], [1.739, 0.139, 18.183], [9.304, 2.899, 12.461], [3.626, 9.019, 23.74], [5.802, 9.724, 16.096], [4.773, 7.683, 15.878], [1.874, 6.252, 21.972], [7.123, 6.578, 23.785], [2.394, 7.939, 16.71], [7.122, 5.137, 22.259], [1.873, 3.724, 21.778], [3.695, 7.876, 19.289], [5.376, 3.721, 21.776], [3.622, 10.386, 22.264], [7.235, 4.778, 20.232], [8.872, 8.972, 21.779], [6.573, 2.54, 16.163], [0.124, 6.578, 23.787], [5.371, 1.0, 21.975], [7.123, 1.329, 23.785], [6.856, 0.712, 17.141], [3.015, 3.377, 15.304], [6.078, 0.993, 14.896], [8.872, 2.475, 23.36], [3.624, 3.769, 23.734], [3.618, 10.294, 20.179], [1.875, 7.723, 23.365], [1.873, 1.001, 21.974], [0.122, 1.329, 23.787], [3.624, 6.576, 23.785], [8.845, 9.417, 18.307], [4.548, 2.509, 16.583], [3.698, 4.882, 20.078], [0.123, 10.388, 22.263], [3.623, 5.137, 22.259], [9.254, 8.241, 19.745], [8.489, 6.506, 18.482], [5.499, 4.045, 19.575], [1.752, 4.388, 19.522], [7.335, 3.23, 18.117], [0.577, 7.672, 18.985], [4.897, 2.26, 19.242], [5.373, 7.724, 23.361], [1.873, 2.474, 23.363], [0.122, 9.02, 23.738], [3.816, 6.701, 17.612], [2.116, 2.478, 19.234], [6.037, 4.002, 14.758], [8.872, 0.998, 21.972], [1.913, 9.19, 19.543], [5.371, 8.972, 21.776], [8.152, 0.713, 18.576], [6.937, 0.013, 20.046], [5.373, 6.249, 21.97], [9.493, 1.997, 19.46], [7.12, 9.02, 23.735], [0.46, 2.933, 14.411], [7.123, 3.771, 23.737], [6.256, 8.268, 17.835], [0.12, 3.771, 23.734], [0.122, 5.139, 22.26], [8.873, 7.724, 23.364], [8.874, 6.251, 21.973], [0.109, 9.843, 20.244], [8.935, 3.956, 19.359], [0.566, 6.75, 17.004], [9.613, 1.871, 15.064], [2.411, 4.954, 14.199], [9.364, 0.366, 14.313], [0.004, 5.07, 20.234], [3.277, 2.083, 13.916], [7.007, 7.749, 20.067], [8.976, 6.735, 13.799], [5.74, 5.85, 18.355], [4.662, 6.207, 13.382], [4.028, 9.958, 14.96], [9.441, 5.01, 13.95], [0.097, 3.889, 18.105], [4.118, 5.145, 16.265], [0.583, 1.879, 17.98], [4.591, 10.168, 17.818], [7.62, 4.365, 13.837], [2.07, 2.265, 16.668], [7.472, 6.13, 14.654], [3.207, 8.43, 15.184], [4.755, 0.918, 13.434], [5.549, 5.943, 15.047]]}, "structure_after_r2SCAN": {"cell_angstrom": [10.5, 10.5, 29.0], "elements": "O O O O O O Si O Si Si Si O O O O O Si Si Si O O O O O O Si Si Si O O O Si O O O O Si O O O O Si O O O O Si Si O O Si Si O O Si O O O O O Si Si Si Si O O O Si O O O Si O O Hf O O Hf Hf Hf O O O Hf O O O O Hf O O O Hf O O Hf O O O O Hf O Hf O O Hf O O O O O O Hf Hf Hf O Hf Hf O O O Hf Hf O Hf O O O Hf O Hf O O O O O O O O Hf Hf O O Hf Sn Al O O O O O Al O O O O O O Sn O Al O O Al Sn Sn", "tags": "0100011001001011101011011001110111101000011011110111000011000001101010102222111211211221221221212221112212222111221111111222111212112121212222111111111111111111111111", "positions_angstrom": [[2.609, 7.785, 8.248], [7.107, 5.308, 12.129], [5.663, 5.964, 8.465], [4.306, 8.141, 6.3], [8.296, 1.01, 6.136], [6.388, 7.879, 11.733], [9.046, 2.409, 10.904], [8.242, 5.737, 7.46], [5.286, 4.387, 8.399], [10.23, 4.135, 13.159], [10.488, 8.053, 6.414], [6.395, 3.799, 7.389], [7.839, 9.857, 12.774], [2.153, 3.563, 5.68], [5.393, 3.848, 9.902], [1.046, 9.607, 9.671], [1.587, 5.612, 10.993], [8.825, 5.439, 5.974], [1.237, 8.064, 9.114], [3.838, 4.085, 7.737], [5.002, 1.314, 10.143], [2.866, 6.189, 11.788], [0.274, 1.742, 5.97], [7.484, 2.354, 10.555], [9.497, 2.269, 16.823], [6.728, 1.001, 6.467], [0.624, 3.317, 6.214], [6.994, 7.876, 18.649], [7.724, 6.709, 9.786], [9.758, 0.939, 10.74], [6.477, 1.127, 8.095], [5.769, 0.219, 9.233], [0.662, 4.948, 12.153], [6.759, 9.979, 10.29], [7.967, 3.348, 14.826], [6.797, 8.0, 7.484], [0.848, 3.33, 9.292], [1.538, 8.068, 5.896], [9.853, 0.628, 8.164], [2.889, 5.972, 6.225], [6.051, 10.086, 6.043], [3.061, 6.718, 13.297], [1.348, 1.778, 9.44], [4.785, 4.361, 5.32], [9.432, 8.469, 14.551], [1.879, 4.392, 9.966], [8.438, 9.78, 14.299], [0.27, 0.536, 9.509], [9.567, 6.902, 5.676], [9.867, 3.429, 9.951], [6.551, 9.486, 11.84], [7.485, 6.717, 11.388], [9.976, 4.324, 5.644], [4.895, 9.647, 8.364], [7.15, 6.618, 8.277], [6.222, 2.207, 5.483], [2.369, 8.122, 13.726], [1.021, 6.936, 10.251], [7.487, 4.775, 5.211], [0.604, 3.731, 7.768], [3.409, 4.463, 6.203], [5.507, 8.925, 7.046], [6.265, 3.812, 5.769], [5.878, 2.571, 10.747], [7.152, 9.484, 15.262], [0.049, 7.833, 8.066], [5.579, 2.659, 12.318], [2.859, 7.511, 6.664], [8.846, 7.231, 12.099], [9.984, 9.557, 6.065], [5.216, 10.134, 12.507], [9.77, 0.587, 6.557], [8.908, 4.784, 21.79], [1.915, 10.035, 21.797], [7.159, 11.449, 22.275], [3.659, 2.389, 23.804], [2.16, 6.434, 18.142], [5.357, 10.155, 19.584], [3.518, 2.224, 18.17], [5.41, 3.536, 23.378], [1.691, 1.064, 18.156], [9.241, 3.057, 12.391], [3.664, 10.08, 23.755], [5.654, 10.37, 16.142], [4.582, 8.328, 15.987], [1.912, 7.313, 21.987], [7.161, 7.64, 23.799], [2.091, 8.397, 16.564], [7.16, 6.199, 22.274], [1.911, 4.786, 21.793], [3.644, 8.837, 19.238], [5.414, 4.782, 21.791], [3.66, 11.448, 22.278], [7.274, 5.783, 20.223], [8.91, 10.033, 21.793], [6.506, 3.098, 16.195], [0.162, 7.64, 23.802], [5.409, 2.062, 21.99], [7.161, 2.39, 23.8], [6.911, 1.373, 17.153], [3.348, 3.966, 15.24], [5.928, 1.52, 14.947], [8.91, 3.537, 23.375], [3.662, 4.831, 23.749], [3.613, 11.299, 20.146], [1.913, 8.784, 23.379], [1.911, 2.063, 21.989], [0.16, 2.391, 23.802], [3.662, 7.638, 23.8], [8.811, 10.396, 18.39], [4.585, 3.065, 16.68], [3.749, 5.909, 20.076], [0.161, 11.45, 22.278], [3.661, 6.199, 22.273], [9.242, 9.274, 19.823], [8.562, 7.392, 18.408], [5.529, 4.952, 19.621], [1.855, 5.223, 19.721], [7.261, 3.967, 18.207], [0.528, 8.607, 18.962], [4.696, 3.261, 19.359], [5.411, 8.785, 23.375], [1.911, 3.536, 23.377], [0.16, 10.081, 23.753], [3.848, 7.447, 17.73], [1.924, 3.383, 19.219], [5.701, 4.5, 14.734], [8.91, 2.06, 21.987], [1.926, 10.184, 19.563], [5.409, 10.034, 21.79], [8.15, 1.733, 18.6], [6.922, 1.001, 20.056], [5.411, 7.311, 21.985], [9.598, 3.106, 19.334], [7.158, 10.082, 23.75], [0.264, 3.233, 14.39], [7.161, 4.833, 23.751], [6.226, 9.125, 17.888], [0.158, 4.832, 23.748], [0.16, 6.2, 22.275], [8.911, 8.785, 23.378], [8.912, 7.312, 21.987], [0.132, 10.804, 20.259], [8.926, 5.011, 19.333], [0.517, 7.298, 17.387], [9.415, 2.276, 15.008], [2.584, 5.564, 14.349], [9.215, 0.63, 14.618], [0.064, 6.005, 20.208], [3.288, 2.595, 13.914], [7.126, 8.674, 20.075], [8.888, 7.006, 13.804], [5.793, 6.762, 18.437], [4.653, 6.949, 13.468], [3.86, 10.481, 14.961], [9.28, 5.281, 13.839], [-0.061, 5.14, 17.832], [4.262, 5.782, 16.567], [0.551, 2.953, 17.768], [4.592, 11.029, 17.864], [7.377, 4.734, 13.782], [2.151, 3.245, 16.676], [7.385, 6.445, 14.71], [3.022, 8.945, 15.082], [4.645, 1.284, 13.428], [5.475, 6.545, 15.14]]}, "run_times": ["melt and quench of 2 cells with the learned potential PET-MAD, 64 runs (166 atoms): 2,218 to 4,771 s each on 4 vCPUs (AMD EPYC, Intel Xeon).", "r²SCAN relaxation, 128 runs (166 atoms): 93 to 1,556 s each on 16 vCPUs (AMD EPYC, Intel Xeon).", "HSE06 single point, 4 runs (166 atoms): 420 to 564 s each on 16 vCPUs (AMD EPYC)."]}